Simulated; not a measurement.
{"formula": "Zr2Fe3Ge", "space_group": "P6_3/mmc", "property": "surface energy and work function", "of": {"face": "(1 0 -1 0)", "termination": "half a plane of Ge, with 2 Fe at 0.75 Å beneath it as cut"}, "method": {"name": "r²SCAN on a slab", "program": "dft", "known_error": "In our r²SCAN tests on four faces of Fe and Ni, work functions were 0.25 to 1.0 eV too low, and Fe's mean surface energy matched measurement; other magnets' are untested."}, "notes": ["The slab was started in the crystal's magnetic order, and no other was tried at the face.", "The surface stress is rough: in our test on one face of a metal, it went from 0.8 to 1.9 N/m with the mesh and the thickness.", "The moments are sizes, for each element's outermost atoms, however deep those lie. Each is within a sphere whose radius is about 0.4 of its atom's shortest bond, so a change in that bond at the face changes the value by that alone.", "The cut leaves half of one plane on each side, and a face that ends in a whole plane can have very different values.", "The slab is bare and stoichiometric. A learned potential (PET-OMat) chose its cut and starting positions, from which r²SCAN relaxed it. A reconstruction may have been missed, and no other thickness was tried.", "The remaining notes are on the crystal's structure and ground state.", "r²SCAN puts the magnetic metals Cr, Fe and Co too low in energy beside many of their compounds, so one that has been made can seem unstable, most of all where that element is among its competing phases.", "r²SCAN can give a metal moments that are too large, or that the real one lacks, and can choose the wrong order."], "structure": {"cell": {"a": 5.016, "c": 8.312}, "sites": [["Zr", "4f", "1/3", "2/3", 0.0646], ["Fe", "6h", 0.8286, 0.6572, 0.25], ["Ge", "2a", 0, 0, 0]], "relaxed_in": "r²SCAN", "starting_structure": "a calculated one from the Materials Project", "slab": {"atoms": 36, "thickness_A": 13.0, "surface_cell": {"a": 5.02, "b": 8.31, "gamma": 90.0}}}, "values": {"surface_energy_J_per_m2": 2.22, "work_function_eV": 4.48, "tensile_surface_stress_averaged_over_directions_N_per_m": 1.0, "outer_atoms_move_out_from_slab_middle_A": {"Ge": -0.16}, "moment_within_spheres_of_topmost_atoms_μB": {"Fe": 2.77, "Zr": 0.56}, "their_moment_within_spheres_in_the_crystal_μB": {"Fe": 2.34, "Zr": 0.65}}, "ground_state": {"method": "r²SCAN", "program": "dft", "energy_above_hull_meV_per_atom": 40, "magnetic_order": "ferrimagnetic"}, "notes_on_the_results": {"notes": ["The cut breaks 19.2 Zr–Fe (2.94 Å), 14.4 Fe–Ge (2.56 Å), 14.4 Zr–Ge (2.95 Å), 9.6 Fe–Fe (2.58 Å) and 4.8 Zr–Zr (3.09 Å) bonds per nm², for the two new faces together.", "Another cut of this face gives 2.24 J/m², as the mean of its two sides."]}, "run_times": {"this_property": ["The learned potential PET-OMat, first guess at the structure, which DFT may not use (12 atoms): 11 s on 4 vCPUs (AMD EPYC).", "The learned potential PET-OMat, screening and relaxations of candidate slabs, 3 runs (at most 96 atoms): from 55 s (1 face) to 4.0 min (12 faces) on 16 vCPUs (AMD EPYC), summing to 6.9 min.", "r²SCAN relaxation in a fixed cell, 5 runs (spin-polarised, cell with vacuum, 5 steps): from 56 s (24 atoms, 64 k-points) to 3.0 min (48 atoms, 40 k-points) on 16 vCPUs (AMD EPYC), summing to 11 min.", "r²SCAN single point, 9 runs (spin-polarised): from 17 s (12 atoms, 968 k-points) to 2.6 min (48 atoms, 55 k-points, cell with vacuum) on 16 vCPUs (AMD EPYC), summing to 13 min.", "Together these used 8.3 vCPU-hours.", "These runs were for 5 cuts of its faces together."]}}